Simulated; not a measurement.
{"step": "Ta(NH2)Cl2* → Ta(NH)Cl2* + H*", "face": "ε-TaN(10-11)", "about": "Part of a network of reactions for the thermal atomic layer deposition of TaN on itself. The slab was cut from the crystal at rev-vdW-DF2's lattice (a = 5.210, c = 2.913 Å), and is 9.2 Å thick, with its lowest 58% of atoms held and N outermost. In rev-vdW-DF2 it had the lowest surface energy of 12 endings with the film's own formula, of 4 low-index faces that aren't polar, each in its smallest cell. In rev-vdW-DF2's tests of this slab with Cl, CO and an adatom, a finer k-mesh than the energies' moved an energy of adsorption by up to 0.02 eV (0.7%), a wider cell (where the site was the same) by 0.006 eV (0.3%), and more held layers by 0.03 eV (1.1%), where the percentages are of those energies' mean size. Vibrations are taken on a rigid slab, so by the reduced mass the stretch of a bond to one of its N, other than H's, can be a quarter or more too low. The film is taken to be this form of the crystal, though it may grow in another, or be amorphous.", "method": "Plane-wave PAW DFT in our DFT code. rev-vdW-DF2 made the structures and vibrations, from starts that learned potentials proposed, and r²SCAN+rVV10, optB88-vdW and RPBE are single points on those structures. optB88-vdW is close kin to rev-vdW-DF2, so their agreement shows little, and RPBE has no dispersion, so it binds large fragments too weakly. A star marks what is adsorbed. Each fragment is alone in its cell on a clean face, where a film that grows is crowded and rough. Energies are electronic, with no zero-point energy unless they say so. The slab is Ta48N48, with its lowest 56 atoms held, in a cell of 1.12 nm² by 25 Å, with a dipole correction. Its k-mesh is 2×2 shifted for structures and 3×3 shifted for energies, which are extrapolated from a Gaussian smearing of 0.2 eV. Each energy had a search for lower electronic states. rev-vdW-DF2's also tested for a magnet, and the other methods have spin only where it found one. Wavenumbers are with the slab held still, so by the reduced mass the stretch of a bond to one of its atoms is too low, by up to about half where that atom is much the lighter. Reactants and products are each at their lowest found, and apart, from runs that aren't among those timed here. Atoms count as bonded within 1.22 times the sum of their covalent radii plus 0.1 Å, and hollows of different stacking aren't told apart.", "search": "The learned potential PET-MAD began 18 scans and 40 guesses with the bonds half made, and refined the lowest, which it also tried at 24 other places. Another learned potential climbed from 32 copies of the lowest tops. DFT tried 4 of the lowest paths, and a lower one may exist. Moves between sites and conformers are taken to be faster than the step. One calculator jumped between all these structures, which is the likely cause of any warning on its trajectory's energy.", "known_errors": ["Against 15 barriers of small molecules on Ru, Rh, Ir and NiAl, derived from measurements (three are those of functionals that match molecular beams, one of them RPBE), the mean absolute error was 0.41 eV (46% of the mean size) in rev-vdW-DF2, 0.50 (55%) in r²SCAN+rVV10, 0.35 (39%) in optB88-vdW and 0.16 (18%) in RPBE. On average rev-vdW-DF2 put the 7 from the gas 0.56 eV (77%) too low, the 5 splittings on the surface 0.29 eV (31%) too low and the 3 recombinations 0.28 eV (22%) too high. In rev-vdW-DF2, 29 differences between them of over 0.2 eV (0.87 on average) were 58% off, and 86% had the right sign. So rev-vdW-DF2 missed our pass mark (0.2 eV and 25%, with differences under 50% off and 85% right in sign). RPBE met it. Trends between faces are barely tested. No measured case had a halogen, a precursor or a large ligand, or was on Mo or a silicide.", "In all 26 whole reactions that were checked against tabulated enthalpies (of metal halides, carbonyls and RuO₄), all four methods put the way from the gaseous precursor to the film too far uphill, by a mean 1.6 to 1.9 eV a molecule (47% to 57% of the mean size). Their spread doesn't show this error, and how it's shared among the steps is unknown.", "A random 162 steps were searched again on PET-MAD alone, about three times as hard and from another seed. In rev-vdW-DF2 its top was over 0.1 eV lower (about 14% of a typical barrier) in 24, and that much higher in 11. Only 10 of the lower ones were converged saddles that lead to the products, and those were at most 0.5 eV lower.", "As a test of the program alone, VASP made r²SCAN+rVV10 single points on the same structures for 1099 steps of smaller fragments without spin. Its barriers differed from our DFT code's by a mean 0.004 eV (0.6% of their mean size), and by at most 0.03."], "outcome": "The top is a saddle that was converged on DFT's forces, with a negative curvature along its mode. DFT relaxations from its two sides gave the structures before and after it. Those could stop at 0.05 eV/Å, so either may be a shelf and no true minimum.", "top_above_the_reactants_eV": {"rev-vdW-DF2": 0.94, "r²SCAN+rVV10": 1.05, "optB88-vdW": 1.0, "RPBE": 1.13, "range": "0.19 eV, 18% of their mean size (0.11 eV without RPBE)"}, "reaction_energy_eV": {"rev-vdW-DF2": -1.39, "r²SCAN+rVV10": -1.46, "optB88-vdW": -1.45, "RPBE": -1.29, "range": "0.17 eV, 12% of their mean size (0.07 eV without RPBE)", "signs": "agree"}, "rates": {"about": "By transition-state theory, at kT/h over the highest in free energy of the top and the two sides, with no tunnelling, diffusion or count of equivalent paths. Where two fragments meet, a constant is per site, and is to be multiplied by both coverages. The adsorbate's atoms vibrate harmonically on a rigid slab, with imaginary modes and those under 50 cm⁻¹ raised to that, which understates the entropy of what is loosely bound.", "°C": [200, 300, 400], "forward": {"rev-vdW-DF2_zero_point_change_to_the_top_eV": -0.2, "rev-vdW-DF2_prefactor_over_the_top_at_300_°C_per_s": "6.9e+12", "log10_rate_constant_per_s": {"rev-vdW-DF2": [4.9, 6.3, 7.3], "r²SCAN+rVV10": [3.7, 5.3, 6.5], "optB88-vdW": [4.2, 5.7, 6.8], "RPBE": [2.8, 4.6, 5.9], "range": [2.1, 1.7, 1.4], "range_without_RPBE": [1.2, 1.0, 0.8]}}, "backward": {"rev-vdW-DF2_zero_point_change_to_the_top_eV": -0.06, "rev-vdW-DF2_prefactor_over_the_top_at_300_°C_per_s": "7.3e+12", "log10_rate_constant_per_s": {"rev-vdW-DF2": [-11.4, -7.1, -4.1], "r²SCAN+rVV10": [-13.3, -8.7, -5.4], "optB88-vdW": [-12.7, -8.2, -5.0], "RPBE": [-12.3, -7.9, -4.8], "range": [1.9, 1.6, 1.3], "range_without_RPBE": [1.9, 1.6, 1.3]}}}, "in_rev-vdW-DF2": {"apart": {"Ta(NH2)Cl2*": "Ta to 2 N and 4 Ta; Cl to 1 Ta; N to 1 Ta", "Ta(NH)Cl2*": "Ta to 1 N and 4 Ta; Cl to 1 Ta; N to 2 Ta", "H*": "H to 2 Ta"}, "along_the_path": {"before": {"eV_against_the_top_on_the_structures_mesh": -0.66, "parting_N4–H5_Å": 1.03, "bonded": "Ta to 2 N and 4 Ta; Cl to 1 Ta; N to 2 Ta"}, "top": {"eV_against_the_top_on_the_structures_mesh": 0.0, "parting_N4–H5_Å": 1.33, "bonded": "Ta to 2 N and 4 Ta; Cl to 1 Ta; N to 2 Ta; H to 1 Ta"}, "after": {"eV_against_the_top_on_the_structures_mesh": -1.34, "parting_N4–H5_Å": 2.52, "bonded": "Ta to 2 N and 4 Ta; Cl to 1 Ta; N to 2 Ta; H to 2 Ta"}}, "at_the_top": {"bonds_to_the_slab_Å": {"Ta1–N(s)": [1.98, 2.15], "Ta1–Ta(s)": [2.82, 3.1, 3.15, 3.54], "Cl2–Ta(s)": [2.51], "N4–Ta(s)": [2.23, 2.27], "H5–Ta(s)": [2.06]}, "own_bonds_Å": {"Ta1–Cl2": 2.46, "Ta1–Cl3": 2.36, "Ta1–N4": 2.23, "N4–H5": 1.33, "N4–H6": 1.03}, "bader_charge_e": -0.34, "bader_charges_e": {"Ta1": 1.87, "Cl2": -0.62, "Cl3": -0.61, "N4": -1.34, "H5": -0.04, "H6": 0.41}, "work_function_eV": {"clean": 4.28, "with_it": 4.67}, "d_band_centre_of_the_bonded_atoms_when_clean_eV": 0.92, "largest_move_of_a_slab_atom_Å": 0.16, "wavenumbers_cm-1": "1177i 51 60 83 118 147 175 225 295 305 337 418 481 690 797 920 1381 3308", "structure_Å": "Ta1 0.00 0.00 1.11; Cl2 2.25 0.38 2.02; Cl3 -0.77 -0.27 3.32; N4 -1.86 1.17 0.70; H5 -2.78 0.28 0.33; H6 -2.23 1.16 1.66; Ta(s) -1.49 0.21 -1.28; Ta(s) 0.54 -2.39 -0.86; Ta(s) 0.51 2.89 -0.88; N(s) 0.56 0.85 -0.78; Ta(s) 2.68 0.19 -0.45; N(s) -1.00 -1.41 0.15; Ta(s) -2.68 2.90 -0.52"}}, "run_times": ["a search for a fragment's poses with the learned potential PET-MAD (102 atoms): 452 s on 16 vCPUs (AMD EPYC).", "a search for a step's saddles with the learned potential PET-MAD (102 atoms): 983 s on 16 vCPUs (AMD EPYC).", "rev-vdW-DF2 search for a saddle and its ends in our DFT code, with the learned potential PET-MAD choosing the steps, 2 runs (102 atoms): 848 to 4,218 s each on 16 vCPUs (AMD EPYC, Intel Xeon).", "rev-vdW-DF2 relaxation of a slab in our DFT code (96 atoms): 72 s on 16 vCPUs (AMD EPYC).", "rev-vdW-DF2 single point on a slab in our DFT code, with a search for lower electronic states, 3 runs (96 to 102 atoms): 51 to 1,028 s each on 16 vCPUs (AMD EPYC, Intel Xeon).", "r²SCAN+rVV10 single point on a slab in our DFT code, with a search for lower electronic states, 2 runs (96 to 102 atoms): 336 to 514 s each on 16 vCPUs (AMD EPYC, Intel Xeon).", "optB88-vdW single point on a slab in our DFT code, with a search for lower electronic states, 2 runs (96 to 102 atoms): 78 to 325 s each on 16 vCPUs (AMD EPYC, Intel Xeon).", "RPBE single point on a slab in our DFT code, with a search for lower electronic states, 2 runs (96 to 102 atoms): 113 to 153 s each on 16 vCPUs (AMD EPYC, Intel Xeon).", "searches for saddles and their ends with a learned potential, and not DFT (102 atoms): 8 s on one shared H100.", "rev-vdW-DF2 force constants of an adsorbate by finite differences in our DFT code (102 atoms): 1,877 s on 16 vCPUs (Intel Xeon)."]}